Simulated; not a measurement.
{"formula": "Ba2YInTe5", "space_group": "Cmc2_1", "property": "surface energy and band edges", "of": {"face": "(0 0 1)", "terminations": ["Ba, with Te at 0.29 Å beneath it as cut", "Te, with Ba at 0.78 Å beneath it as cut"]}, "method": {"name": "r²SCAN+rVV10 on a slab", "program": "dft"}, "notes": ["The slab's two sides differ, so its energy and stress are their means, and any pair of numbers is in the order of the terminations.", "The slab is bare and stoichiometric. A learned potential (PET-OMat) chose its cut.", "The values leave out spin–orbit coupling.", "The remaining notes are on the crystal's structure and ground state.", "Without spin–orbit coupling, a narrow gap in r²SCAN+rVV10 of a compound of Sb, Te, Hg or Tl can be too wide as well as too narrow.", "With spin–orbit coupling a gap in r²SCAN+rVV10 is usually too narrow, so it needn't be nearer the real one than the gap without."], "caution": "Some of these results are doubtful; see the notes after them.", "values": {"mean_surface_energy_J_per_m2": null, "ionisation_energy_eV": null, "electron_affinity_eV": null}, "structure": {"cell": {"a": 4.545, "b": 20.228, "c": 14.189}, "sites": [["Ba", "4a", 0, 0.1191, 0], ["Ba", "4a", 0, 0.1304, 0.3663], ["Y", "4a", 0, 0.2088, 0.6642], ["In", "4a", 0, 0.444, 0.249], ["Te", "4a", 0, 0.049, 0.6316], ["Te", "4a", 0, 0.2922, 0.0207], ["Te", "4a", 0, 0.3097, 0.3174], ["Te", "4a", 0, 0.3563, 0.681], ["Te", "4a", 0, 0.4956, 0.921]], "relaxed_in": "r²SCAN+rVV10", "starting_structure": "a measured one from the Crystallography Open Database", "slab": {"atoms": 36, "thickness_A": 28.4, "surface_cell": {"a": 4.54, "b": 10.37, "gamma": 77.3}}}, "ground_state": {"method": "r²SCAN+rVV10", "program": "dft", "energy_above_hull_meV_per_atom": 0, "magnetic_order": "none"}, "notes_on_the_results": {"notes": ["As cut, the slab has an electric field inside, from a polar cut or from charge that passes between its sides, and it wasn't relaxed. Another termination of this face needn't have one. Such a field tilts a slab's levels, and makes its energy depend on its thickness. So its figures are unreliable, and none is given as a value.", "The cut breaks 13.1 Ba–Te (3.52 to 3.73 Å) bonds per nm², besides 2.2 Ba–Te (4.11 Å) contacts, for the two new faces together."], "on_the_method": {"known_error": "None applies, since it gives no value."}}, "run_times": {"this_property": ["The learned potential PET-OMat, first guess at the structure, which DFT may not use (18 atoms): 8 s on 4 vCPUs (AMD EPYC).", "The learned potential PET-OMat, screening and relaxations of candidate slabs, 4 runs (at most 128 atoms): from 65 s (1 face) to 7.8 min (15 faces) on 16 vCPUs (AMD EPYC), summing to 12 min.", "r²SCAN+rVV10 relaxation in a fixed cell, 6 runs (cell with vacuum): from 50 s (36 atoms, 8 k-points, 6 steps) to 11 min (144 atoms, 4 k-points, 6 steps) on 16 vCPUs, summing to 23 min.", "r²SCAN+rVV10 single point, 22 runs: from 12 s (18 atoms, 22 k-points) to 4.9 min (54 atoms, 48 k-points, cell with vacuum) on 16 vCPUs, summing to 37 min.", "r²SCAN+rVV10 single point, 2 runs (18 atoms): 38 s (20 k-points) and 51 s (30 k-points) on 4 vCPUs (AMD EPYC).", "r²SCAN+rVV10 single point with band energies, 3 runs (cell with vacuum): from 2.7 min (54 atoms, 14 k-points, bands at 18 k-points) to 21 min (144 atoms, 4 k-points, bands at 9 k-points) on 16 vCPUs, summing to 36 min.", "r²SCAN+rVV10 single point with band energies, 2 runs (18 atoms, bands at 1 k-point): 23 s (10 k-points) and 35 s (24 k-points) on 4 vCPUs (AMD EPYC).", "HSE06 single point (18 atoms, 24 k-points): 43 s on 32 vCPUs (Intel Xeon).", "HSE06 single point, 3 runs (cell with vacuum): from 3.2 min (36 atoms, 8 k-points) to 6.2 min (90 atoms, 2 k-points) on 16 vCPUs (AMD EPYC), summing to 13 min.", "Together these used 33 vCPU-hours.", "These runs were for 7 cuts of its faces together."]}}